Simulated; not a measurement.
{"formula": "Ti10O13", "space_group": "C2/m", "property": "band gap", "method": {"name": "HSE06, without phonons or spin–orbit coupling", "program": "dft", "known_error": "In our tests HSE06 left no gap in two magnets that are measured to have one of about 1 eV or more."}, "notes": ["The calculation keeps the crystal's symmetry, so it could miss a gap that needs orbitals or charges to order, or atoms to pair.", "The remaining notes are on the crystal's structure and ground state.", "r²SCAN+U can choose the wrong magnetic order, or give one to a crystal that really has none.", "A U can give moments to a compound with one d electron that really has none, as it does the metal SrVO₃, and VO₂, whose ions really pair."], "caution": "The crystal's structure or ground state is in some doubt; see the notes after the results.", "structure": {"cell": {"a": 9.348, "b": 4.21, "c": 12.285, "beta": 94.31}, "sites": [["Ti", "4i", 0.05, 0, 0.3775], ["Ti", "4i", 0.1187, 0, 0.1534], ["Ti", "4i", 0.1895, 0, 0.9261], ["Ti", "4i", 0.3332, 0, 0.4575], ["Ti", "4i", 0.4335, 0, 0.2295], ["O", "2a", 0, 0, 0], ["O", "4i", 0.0742, 0, 0.7744], ["O", "4i", 0.1419, 0, 0.5395], ["O", "4i", 0.2393, 0, 0.3038], ["O", "4i", 0.3105, 0, 0.0783], ["O", "4i", 0.3794, 0, 0.847], ["O", "4i", 0.4628, 0, 0.6094]], "relaxed_in": "r²SCAN+U (U = 1.4 eV on Ti)", "starting_structure": "a calculated one from the Materials Project"}, "values": {"band_gap_eV": 0.0, "sizes_of_the_largest_moments_within_atomic_spheres_μB": {"Ti": 0.83}}, "ground_state": {"method": "r²SCAN+U", "program": "dft", "energy_above_hull_meV_per_atom": 40, "band_gap_eV": 0.0, "magnetic_order": "antiferromagnetic"}, "notes_on_the_results": {"notes": ["The remaining notes are on the crystal's structure and ground state.", "The lowest calculated mixture of competing phases rests on the fitted energy of Ti, with which that metal's compounds are usually off by 0.1 eV for each of its atoms, and seldom by over 0.3. Alloys and other metal-rich compounds of Ti are left out in r²SCAN+U, and one of them might lower the mixture.", "The crystal comes out as a metal with its U, which suits insulators: a U favours moments, and an order of charges or orbitals that would open a gap can be missed."]}, "run_times": {"this_property": ["HSE06 single point with band energies, 2 runs (23 atoms, 80 k-points, bands at 5 k-points, spin-polarised): 2.0 to 5.0 min each on 16 vCPUs.", "PBEsol+U single point, 6 runs (23 atoms, 12 k-points, spin-polarised): 21 to 71 s each on 4 vCPUs (Intel Xeon), summing to 3.8 min.", "PBEsol+U search for the lowest filling of the orbitals (23 atoms, 12 k-points, spin-polarised, light settings): 4.8 min on 4 vCPUs (Intel Xeon).", "Together these used 2.4 vCPU-hours."]}}